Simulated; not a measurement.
{"formula": "Ni3V2O8", "space_group": "Cmce", "property": "relaxed structure and ground state", "method": {"name": "vdW-DF2", "program": "VASP 6.6.1", "in_general": "The crystal is relaxed with density functional theory in VASP, a plane-wave PAW code, using vdW-DF2, a nonlocal van der Waals functional, with spin. DFT starts from a learned potential's guess (PET-MAD or PET-OMat) where that lies near the starting structure, and from the starting structure too where the guess goes far. A few collinear magnetic orders are tried wherever a moment survives, and the relaxation keeps the starting symmetry unless such an order lowers it. All this is at 0 K, for perfectly ordered crystals, without zero-point energy, spin–orbit coupling or a Hubbard U. VASP gives the energies, forces and stresses, and our own optimiser moves the atoms and the cell, with the stress corrected for the finite cutoff.", "caveats": ["This functional's exchange is a GGA's, which makes a magnetic insulator's gap far too narrow, or closes it. In our test rev-vdW-DF2 gave NiCl₂ 1.0 eV, where HSE06 gave 4.2."]}, "notes": ["This functional's exchange is a GGA's, which makes a magnetic insulator's gap far too narrow, or closes it. In our test rev-vdW-DF2 gave NiCl₂ 1.0 eV, where HSE06 gave 4.2."], "structure": {"cell": {"a": 6.071, "b": 11.685, "c": 8.406}, "sites": [["Ni", "4a", 0, 0, 0], ["Ni", "8e", 0.25, 0.1315, 0.25], ["V", "8f", 0, 0.1243, 0.6185], ["O", "8f", 0, -0.0008, 0.2456], ["O", "8f", 0, 0.2481, 0.2293], ["O", "16g", 0.2333, 0.1182, 0.4983]], "relaxed_in": "vdW-DF2", "starting_structure": "a measured one from the Crystallography Open Database", "before_relaxation": {"space_group": "Cmce", "cell": {"a": 5.933, "b": 11.385, "c": 8.239}, "sites": [["Ni", "4a", 0, 0, 0], ["Ni", "8e", 0.25, 0.131, 0.25], ["V", "8f", 0, 0.124, 0.62], ["O", "8f", 0, 0.001, 0.241], ["O", "8f", 0, 0.249, 0.233], ["O", "16g", 0.237, 0.121, 0.495]]}}, "values": {"volume_Å3_per_atom": 11.47, "density_g_per_cm3": 4.52, "formation_energy_eV_per_atom": -1.941, "band_gap_eV": 1.11, "least_direct_gap_eV": 1.13, "magnetic_order": "antiferromagnetic", "net_spin_moment_μB_per_formula_unit": 0.0, "largest_atomic_spin_moment_μB": 1.51}, "measured": ["Measured at an unlisted temperature: a = 5.933 Å, b = 11.385 Å and c = 8.239 Å (Isasi, Journal of Alloys and Compounds 322, 89, 2001; COD 1526438). The relaxed volume is 7.2% larger. In the measured cell, the relaxed fractional coordinates put every atom within 0.05 Å of its measured place."], "notes_on_the_results": {"notes": ["Relaxed Ni₃V₂O₈: space group Cmce, 26 atoms in the primitive cell, 11.47 Å³ per atom, 4.52 g/cm³", "Neighbours: Ni1 has 6 O (2 at 2.06 and 4 at 2.13 Å) [NiO₆ octahedron, angles 81 to 99°]. Ni2 has 6 O (2 at 2.05, 2 at 2.10 and 2 at 2.17 Å) [NiO₆ octahedron, angles 86 to 97°]. V has 4 O (2 at 1.74, 1 at 1.76 and 1 at 1.84 Å) [VO₄ tetrahedron]. O1 has 1 V at 1.84 Å and 3 Ni (1 at 2.06 and 2 at 2.17 Å). O2 has 1 V at 1.76 Å and 2 Ni at 2.05 Å. O3 has 1 V at 1.74 Å and 2 Ni at 2.10 and 2.13 Å. The shortest Ni–Ni distance is 3.01 Å, Ni–V 3.42 Å and V–V 3.52 Å.", "Formation energy: −1.941 eV per atom, from ferromagnetic fcc Ni (space group Fm-3m), bcc V (space group Im-3m) and O₂ molecules.", "Magnetism: undecided, since the lowest states are too close to rank with confidence. One has a net moment of 2.0 μB per formula unit, and the results here are for another, which is antiferromagnetic, with no net moment. Spins are opposed in half of the Ni1–Ni2 pairs at 3.01 Å and in all of the Ni2–Ni2 pairs at 3.04 Å. The moments within atomic spheres, whose radii are about 0.4 of each atom's shortest bond and so grow with it, are Ni1 ±1.51; Ni2 ±1.50; O1 ±0.03; O3 ±0.07 and 0.00 μB.", "This is the lowest state found from 18 collinear starts. On the structure relaxed from parallel spins, rougher runs with fewer k-points give the states these energies in meV per Ni, by the share of pairs that are opposed: this order (half of Ni1–Ni2 at 3.02 Å, none of Ni2–Ni2 at 5.03 Å, all of Ni1–Ni1 at 5.19 Å and all of Ni2–Ni2 at 5.22 Å), −9.2; half of Ni1–Ni2 at 3.02 Å, none of Ni2–Ni2 at 5.03 Å, none of Ni1–Ni1 at 5.19 Å and all of Ni2–Ni2 at 5.22 Å, −9.0; half of Ni1–Ni2 at 3.02 Å, none of Ni2–Ni2 at 5.03 Å, all of Ni1–Ni1 at 5.19 Å and none of Ni2–Ni2 at 5.22 Å, −8.1; all of Ni1–Ni2 at 3.02 Å, all of Ni2–Ni2 at 5.03 Å, none of Ni1–Ni1 at 5.19 Å and none of Ni2–Ni2 at 5.22 Å, −5.6; parallel, 0. With each relaxed and with the full k-points, this state lies 9.4 meV per Ni below parallel spins. The gap depends on the order: in vdW-DF2 and on the same k-points, the other state, with a net moment of 2.0 μB per formula unit, has a gap that is 0.05 eV narrower. The list leaves out further states, from −7.3 up.", "Band gap (vdW-DF2): 1.11 eV, indirect, from the zone-boundary point k = (0, 1, 0) to the zone-boundary point k = (0, 0, 0.5). The least direct gap is 1.13 eV, at the zone-boundary point k = (0, 0, 0.5). Here k is in the reciprocal axes of the conventional cell."]}, "run_times": {"this_calculation": ["The learned potential PET-OMat, first guess at the structure, which DFT may not use (26 atoms): 10 s on 4 vCPUs (AMD EPYC).", "VASP, vdW-DF2 single point, 24 runs: from 91 s (26 atoms, 36 k-points, light settings) to 19 min (52 atoms, 18 k-points, spin-polarised, light settings) on 32 vCPUs, summing to 2.6 h.", "The learned potential PET-OMat, finite-difference Hessian to precondition DFT's relaxation, 3 runs (26 atoms): 13 to 17 s each on 4 vCPUs (AMD EPYC), summing to 44 s.", "VASP, vdW-DF2 relaxation, 3 runs (26 atoms, spin-polarised): from 12 min (45 k-points, 4 steps) to 22 min (72 k-points, 3 steps) on 32 vCPUs, summing to 53 min.", "VASP, vdW-DF2 single point with band energies (26 atoms, 72 k-points, bands at 224 k-points, spin-polarised): 73 min on 32 vCPUs (Intel Xeon).", "Together these used 151 vCPU-hours."]}}